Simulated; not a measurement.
{"formula": "Ba3ZrNb2O9", "space_group": "P-3m1", "property": "relaxed structure and formation energy", "method": {"name": "r²SCAN", "program": "dft", "known_error": "On oxides and halides in our tests, it missed measured formation enthalpies by 0.07 eV per atom and volumes by 1% on average. Its competing phases and elements may have used any of our builds. Put on one zero, their energies agreed within 0.13 meV per atom in nine of ten, but about one magnetic run in fifty ended in another state."}, "notes": ["A learned potential took the relaxation's first steps, and DFT finished it. No distortion of lower symmetry was looked for, except any that an order of spins or orbitals brings, so the crystal may be unstable against one.", "The hull is built from a list of measured and predicted phases of these elements, in the same method. Most of those were relaxed by a learned potential and then loosely by DFT, which in a few left the potential's cell as it was.", "In our tests the cohesive energies of 22 transition metals missed by 0.4 eV per atom on average, and a compound carries its elements' errors in proportion.", "The states at the Fermi level are averaged over about 0.1 eV.", "A label such as Ba1 counts that element's sites, in the structure's order.", "The formation energy is relative to bcc Ba, ω-Zr (lower in r²SCAN than its usual form), bcc Nb and O₂ molecules.", "Our list of phases has no other structure of this formula, so none was compared.", "Without a U, r²SCAN can turn an insulating oxide or halide with moments into a metal.", "r²SCAN can give a metal moments that are too large, or that the real one lacks, and can choose the wrong order."], "caution": "Some of these results are doubtful; see the notes after them.", "values": {"formation_energy_eV_per_atom": -3.263, "energy_above_hull_meV_per_atom": 13, "cohesive_energy_eV_per_atom": 6.61, "band_gap_eV": 0.0, "states_at_fermi_level_per_eV_per_atom": 0.26, "unenhanced_sommerfeld_coefficient_mJ_per_K2_per_mol_of_atoms": 0.62, "density_g_per_cm3": 6.52, "volume_Å3_per_atom": 14.14, "magnetic_order": "ferromagnetic", "kind_of_order_is_decided_in_this_method": false, "net_moment_μB_per_formula_unit": 0.47, "dimensions_of_bonding": 3, "is_polar": false, "nearest_neighbours_Å": {"Nb–O": 2.04, "Zr–O": 2.11, "Ba–O": 2.91}, "neighbours": {"Ba1": "12 O (6 at 2.91 and 6 at 2.92 Å) [BaO₁₂ cuboctahedron]", "Ba2": "12 O (6 at 2.92 and 6 at 2.93 Å) [BaO₁₂ cuboctahedron]", "Zr": "6 O at 2.11 Å [ZrO₆ octahedron]", "Nb": "6 O (3 at 2.04 and 3 at 2.05 Å) [NbO₆ octahedron]", "O1": "2 Nb at 2.05 Å (180° apart) and 4 Ba (2 at 2.92 and 2 at 2.93 Å)", "O2": "1 Nb at 2.04 Å, 1 Zr at 2.11 Å (Nb–O–Zr 180°) and 4 Ba (1 at 2.91, 2 at 2.92 and 1 at 2.93 Å)"}, "shortest_distances_of_other_pairs_Å": {"Ba–Nb": 3.55, "Ba–Zr": 3.58}, "lowest_mixture_of_other_formulas": [{"formula": "BaNbO3", "space_group": "Pm-3m", "share_of_atoms": 0.667, "formation_energy_eV_per_atom": -3.116, "structure_is_from": "the Materials Project"}, {"formula": "BaZrO3", "space_group": "Pm-3m", "share_of_atoms": 0.333, "formation_energy_eV_per_atom": -3.596, "structure_is_from": "the Materials Project"}], "energy_above_that_mixture_meV_per_atom": 13}, "structure": {"cell": {"a": 5.849, "c": 7.158}, "sites": [["Ba", "1a", 0, 0, 0], ["Ba", "2d", "1/3", "2/3", 0.3339], ["Zr", "1b", 0, 0, 0.5], ["Nb", "2d", "1/3", "2/3", 0.8378], ["O", "3e", 0.5, 0, 0], ["O", "6i", 0.1695, 0.8305, 0.6713]], "relaxed_in": "r²SCAN", "before_relaxation": {"source": "a calculated one, made by putting other elements into a structure from the Materials Project or the Crystallography Open Database and relaxing it with the learned potential PET-OMat", "space_group": "P-3m1", "cell": {"a": 5.916, "c": 7.234}, "sites": [["Ba", "1a", 0, 0, 0], ["Ba", "2d", "1/3", "2/3", 0.3347], ["Zr", "1b", 0, 0, 0.5], ["Nb", "2d", "1/3", "2/3", 0.8384], ["O", "3e", 0.5, 0, 0], ["O", "6i", 0.1687, 0.8313, 0.67]]}}, "notes_on_the_results": {"notes": ["Another state ties with parallel spins, which are shown by convention.", "Through its 12 O, Ba1 shares faces with 6 Ba, 2 Zr and 6 Nb, and corners with 12 Ba. Through its 12 O, Ba2 shares faces with 6 Ba, 3 Zr and 5 Nb, and corners with 12 Ba. Through its 6 O, Zr shares faces with 8 Ba, and corners with 6 Nb. Through its 6 O, Nb shares faces with 8 Ba, and corners with 3 Zr and 3 Nb (Nb–O–Nb 180°).", "The magnetic order is undecided, since the lowest states are too close to rank with confidence.", "Its Fermi level lies about 0.8 eV above a gap of about 2.9 eV, with 2 electrons between them for every 15 atoms."]}, "run_times": {"relaxation_and_ground_state": ["The learned potential PET-MAD, first guess at the structure, which DFT may not use (15 atoms): 13 s on 4 vCPUs (AMD EPYC).", "r²SCAN single point, 12 runs: from 5 s (15 atoms, 100 k-points, light settings) to 2.8 min (30 atoms, 243 k-points, spin-polarised) on 4 vCPUs, summing to 7.6 min.", "r²SCAN single point, 4 runs (spin-polarised): from 7 s (30 atoms, 50 k-points, light settings) to 13 s (30 atoms, 72 k-points, light settings) on 16 vCPUs (AMD EPYC), summing to 45 s.", "r²SCAN single point (30 atoms, 72 k-points, spin-polarised, light settings): 4 s on one H100 GPU.", "r²SCAN relaxation (15 atoms, 243 k-points, spin-polarised, 5 steps): 4 s on one H100 GPU.", "r²SCAN single point (30 atoms, 243 k-points, spin-polarised): 29 s on one H100 GPU.", "r²SCAN single point with band energies (15 atoms, 486 k-points, bands at 117 k-points, spin-polarised): 4 s on one H100 GPU.", "Together these used 43 vCPU-minutes and 41 s of an H100."]}}